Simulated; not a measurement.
{"formula": "ScAl7N8", "space_group": "Cm", "property": "a dopant's or impurity's charge states, levels and formation energy", "of": {"defect": "Ta on Sc's site"}, "series": ["Guests on Sc's site in ScAl7N8 (Cm)", "Ta on Sc's site in different crystals"], "results": {"r²SCAN": {"method": {"name": "r²SCAN supercell at one k-point, searched from several starting structures in PBEsol, corrected for its size, and set against HSE06's band edges, with the energies of the states that are stable or nearly so from a larger supercell of 128 atoms", "program": "VASP 6.6.1 for the supercells and the alignment of the band edges, and our DFT code for the host's permittivities, gap in HSE06 and competing phases, with our own scripts for the search, the relaxations and the size correction", "known_error": "As it's run here, against 33 measured levels of 4d and 5d metals on a site (21 in Si or Ge), this method was 0.18 eV off on average, or 14% of the gap (35% at worst), and mostly too high, where guessing mid-gap is 26% off. Any that it didn't find in the gap (5) count as at its edge. That passed our mark. The tests of the method as it's run here weren't blind: the calculation, and our rules for which values count, were refined after results on those cases had been seen, though nothing was fitted to them. Formation energies were checked only for 8 interstitial 3d metals in Si, and were 0.43 eV (16%) from measured ones on average, and mostly too low.", "formation_energies": "They are VASP's, all lowered by 0.01 eV, which is our DFT code's difference from it on single points at a charge of +2, each with its own elements. That is because VASP's PAW files here are lighter."}, "values": {"host_band_gap_in_HSE06_eV": 5.35, "stable_charges": [2, 1, 0, -1], "transition_levels": [{"charges": "+2/+1", "above_valence_band_eV": 3.73, "below_conduction_band_eV": 1.62}, {"charges": "+1/0", "above_valence_band_eV": 4.33, "below_conduction_band_eV": 1.01}, {"charges": "0/-1", "above_valence_band_eV": 5.1, "below_conduction_band_eV": 0.25}], "formation_energy_with_fermi_level_at_valence_band_top_eV": {"+2": -4.64, "+1": -0.91, "0": 3.42, "-1": 8.52, "-2": 14.12, "-3": 19.86}, "formation_energy_with_fermi_level_in_mid_gap_eV": 0.71, "growth_for_these_energies": {"favours_the_defect": "most", "chemical_potentials_from_elements_at_0_K_eV": {"Ta": -0.43, "Sc": -1.46}, "in_equilibrium_with": ["the phases into which the crystal would decompose, in its place", "solid Sc₉TaN₁₀ from our own calculations", "solid ScN from the Materials Project"]}, "unpaired_electrons": {"+2": 0, "+1": 1, "0": 2, "-1": 3}, "capture_of_a_carrier": {"charge_before": 1, "captures": "hole", "zero_phonon_line_eV": 3.73, "relaxation_energy_eV": 0.76, "mean_phonon_energy_meV": 82, "huang_rhys_factor": 9.3, "classical_barrier_to_nonradiative_capture_eV": 2.89, "emission_peak_if_radiative_eV": 2.97, "emission_width_at_300_K_eV": 0.61}}, "bader_charges": {"method": "Bader's partition of r²SCAN's density in our DFT code, on VASP's structures and spins, in units of e. They are usually much smaller than formal charges.", "by_the_cell's_charge": {"+2": {"guest": 2.54, "atom_that_it_replaces": 1.87, "nearest_neighbours": [{"element": "N", "count": 4, "mean_charge": -2.14, "in_the_perfect_crystal": -2.34}]}, "+1": {"guest": 2.2, "atom_that_it_replaces": 1.87, "nearest_neighbours": [{"element": "N", "count": 4, "mean_charge": -2.23, "in_the_perfect_crystal": -2.34}]}, "0": {"guest": 1.81, "atom_that_it_replaces": 1.87, "nearest_neighbours": [{"element": "N", "count": 4, "mean_charge": -2.31, "in_the_perfect_crystal": -2.34}]}, "−1": {"guest": 1.37, "atom_that_it_replaces": 1.87, "nearest_neighbours": [{"element": "N", "count": 4, "mean_charge": -2.36, "in_the_perfect_crystal": -2.34}]}}}, "second_code": {"method": "Our DFT code repeated the stable states in r²SCAN as single points on VASP's structures and spins, with its own PAW files and its own energies of the elements. It then searched each for a lower electronic state, with the spin free and the atoms held. The structures, the band edges, any change in a larger supercell and any hydrogen-like estimate are taken from the first calculation, so those aren't checked.", "levels_above_valence_band": {"(+2/+1)": {"VASP_eV": 3.73, "dft_eV": 3.76, "difference_as_percent_of_the_gap": 0.6}, "(+1/0)": {"VASP_eV": 4.33, "dft_eV": 4.35, "difference_as_percent_of_the_gap": 0.3}, "(0/−1)": {"VASP_eV": 5.1, "dft_eV": 5.12, "difference_as_percent_of_the_gap": 0.3}}, "formation_energy_from_the_elements_in_mid_gap": {"VASP_eV": 1.75, "dft_eV": 1.74, "difference_as_percent": -0.7}, "search_by_charge": {"+2": "It found no state more than 0.05 eV lower.", "+1": "It found no state more than 0.05 eV lower.", "0": "It found no state more than 0.05 eV lower.", "−1": "It found no state more than 0.05 eV lower."}}, "g0w0": {"method": "Our DFT code ran G₀W₀ from r²SCAN, without spin–orbit coupling, on the host's own cell, with a k-mesh of 3×3×3, and on the defect's closed shells, with the supercell's 64 sites and one k-point. A closed shell's quasiparticle gives the level with the atoms held, and our own code corrects that for the cell's size, taking its charge as a point. VASP's energy of the relaxation that follows is added where an electron leaves, and subtracted where one arrives. A level that takes several electrons at once is the mean of its steps. These levels weren't converged in the cell's size or checked against measurements, and a d or f level can depend strongly on the functional from which G₀W₀ starts.", "host's_gap_eV": 5.98, "levels": {"(+2/+1)": {"r²SCAN's_level_as_percent_of_HSE06's_gap": 70, "G₀W₀'s_level_above_its_valence_band_eV": 3.9, "as_percent_of_its_gap": 65, "steps": [{"from_charge": 2, "to_charge": 1, "G₀W₀'s_level_with_the_atoms_held_eV": 4.54, "r²SCAN's_relaxation_energy_eV": 0.65, "change_in_a_larger_supercell_eV": 0.02}]}}}}, "HSE06": {"method": {"name": "HSE06 supercell at one k-point, with the atoms relaxed from where r²SCAN left them after a search in PBEsol, and corrected for its size, with r²SCAN's changes of energy in a larger supercell of 128 atoms", "program": "Our DFT code, after the semilocal runs in VASP 6.6.1, with our own scripts for the search, the relaxations and the size correction", "known_error": "As it's run here, against 33 measured levels of 4d and 5d metals on a site (21 in Si or Ge), this method was 0.12 eV off on average, or 10% of the gap (32% at worst), and mostly too high, where guessing mid-gap is 26% off. Any that it didn't find in the gap (6) count as at its edge. That passed our mark. The tests of the method as it's run here weren't blind: the calculation, and our rules for which values count, were refined after results on those cases had been seen, though nothing was fitted to them."}, "values": {"host_band_gap_eV": 5.35, "stable_charges": [2, 1, 0, -1], "transition_levels": [{"charges": "+2/+1", "above_valence_band_eV": 3.65, "below_conduction_band_eV": 1.69}, {"charges": "+1/0", "above_valence_band_eV": 4.26, "below_conduction_band_eV": 1.08}, {"charges": "0/-1", "above_valence_band_eV": 5.14, "below_conduction_band_eV": 0.2}], "capture_of_a_carrier": {"charge_before": 1, "captures": "hole", "zero_phonon_line_eV": 3.65, "relaxation_energy_eV": 0.84, "mean_phonon_energy_meV": 86, "huang_rhys_factor": 9.8, "classical_barrier_to_nonradiative_capture_eV": 2.35, "emission_peak_if_radiative_eV": 2.81, "emission_width_at_300_K_eV": 0.66}}}, "DD-RSH-CAM": {"method": {"name": "DD-RSH-CAM supercell at one k-point, with the atoms relaxed from where r²SCAN left them after a search in PBEsol, and corrected for its size, with r²SCAN's changes of energy in a larger supercell of 128 atoms", "program": "Our DFT code, after the semilocal runs in VASP 6.6.1, with our own scripts for the search, the relaxations and the size correction", "known_error": "As it's run here, against 31 measured levels of 4d and 5d metals on a site (21 in Si or Ge), this method was 0.17 eV off on average, or 13% of the gap (32% at worst), and mostly too high, where guessing mid-gap is 25% off. Any that it didn't find in the gap (6) count as at its edge. That passed our mark. It gave no value for 2 more. The tests of the method as it's run here weren't blind: the calculation, and our rules for which values count, were refined after results on those cases had been seen, though nothing was fitted to them."}, "values": {"host_band_gap_eV": 6.0, "stable_charges": [2, 1, 0, -1], "transition_levels": [{"charges": "+2/+1", "above_valence_band_eV": 4.15, "below_conduction_band_eV": 1.86}, {"charges": "+1/0", "above_valence_band_eV": 4.77, "below_conduction_band_eV": 1.24}, {"charges": "0/-1", "above_valence_band_eV": 5.72, "below_conduction_band_eV": 0.28}], "capture_of_a_carrier": {"charge_before": 1, "captures": "hole", "zero_phonon_line_eV": 4.15, "relaxation_energy_eV": 0.89, "mean_phonon_energy_meV": 88, "huang_rhys_factor": 10.1, "classical_barrier_to_nonradiative_capture_eV": 3.0, "emission_peak_if_radiative_eV": 3.26, "emission_width_at_300_K_eV": 0.68}}}}, "agreement": "The functionals r²SCAN, HSE06 and DD-RSH-CAM agree that this defect can turn positive (a donor level) or negative (an acceptor level), and that it is stable at a charge of +2, +1, 0 and −1. A level counts here however deep it is, and needn't dope the crystal. Of the levels that can be compared, (+2/+1) differs most: r²SCAN, HSE06 and DD-RSH-CAM put it 70%, 68% and 69% of the way up their gaps, and differ by 2% of the gap. These results aren't independent: the hybrids start from r²SCAN's structures and spins, or from each other's, and try no other charge, and r²SCAN takes HSE06's band edges.", "formation_energy_from_the_elements_in_mid_gap": {"about": "The guest comes from its element at 0 K, and any atom that it replaces returns to its own, so no compound limits their chemical potentials. The Fermi level is in the middle of HSE06's gap, and each method has its own lowest charge there. The elements have r²SCAN's structures and magnetic orders in each method, but for weak moments and moves worth under 0.05 eV, and any change that r²SCAN found in a larger supercell is added in each. Unless it's noted otherwise, the r²SCAN and rev-vdW-DF2 values are VASP's, shifted by our DFT code's difference from it on single points in r²SCAN. The HSE06 value comes from the same code and supercells as its levels, with no dispersion forces. The rev-vdW-DF2 value comes from single points in VASP on r²SCAN's structures and spins, at each charge within 0.5 eV of the lowest in r²SCAN. HSE06's and rev-vdW-DF2's formation energies haven't been checked against measurements. HSE06's value rests on elemental Sc and Ta, and a hybrid is poorly suited to a metal with partly filled d bands.", "r²SCAN": {"program": "VASP, shifted towards our DFT code", "charge": 2, "energy_eV": 1.74}, "HSE06": {"program": "our DFT code", "charge": 2, "energy_eV": 1.89, "by_charge_with_fermi_level_at_valence_band_top_eV": {"+2": -3.46, "+1": 0.2, "0": 4.46, "−1": 9.6}}, "rev-vdW-DF2": {"program": "VASP, shifted towards our DFT code", "charge": 2, "energy_eV": 1.97}, "agreement": {"on_the_sign": "they agree", "spread_eV": 0.23, "spread_as_percent_of_the_mean_size": 12}}, "explaining_quantities": {"about": "These are for the first supercell, and the charges that came out stable, except those whose energy is only an estimate. Each functional relaxes from the last one's structure, and stops once it's predicted to gain under 8 meV more (16 in r²SCAN, after its first step), so distances may be a few hundredths of an Å off its own minimum, or still the last one's. One k-point can split bonds that should be equal, by as much as 6% for a soft centre in a narrow gap, and so a splitting of that size doesn't show a real distortion. A guest's move off its site may be false too. Orbitals are Kohn–Sham ones at the supercell's one k-point, which misses the band edges, and count from that functional's own valence-band top with no correction for the cell's charge, so they aren't transition levels. The nearest atoms needn't all be bonded.", "host_band_edges_on_r²SCAN's_structure_with_the_mean_potentials_aligned": {"r²SCAN": {"valence_band_top_eV": 0.0, "conduction_band_bottom_eV": 4.67}, "HSE06": {"valence_band_top_eV": -0.62, "conduction_band_bottom_eV": 4.72}}, "host_static_permittivity_in_r²SCAN_principal_values": [8.4, 8.5, 10.1], "r²SCAN": {"moments_and_shares": "within VASP's atomic spheres", "nearest_atoms_of_the_replaced_atom_Å": {"N": [2.03, 2.03, 2.04, 2.07]}, "by_charge": {"+2": {"no_atom_moved_in_this_functional": true, "nearest_atoms_Å": {"N": [1.94, 1.94, 1.94, 1.96]}, "guest_off_its_site_Å": 0.01, "largest_move_of_a_host_atom_Å": 0.11, "the_cell's_moment_μB": 0, "highest_filled_orbital": {"eV": -0.13, "percent_on_the_guest": 0}, "lowest_empty_orbital": {"eV": 3.87, "percent_on_the_guest": 76}}, "+1": {"no_atom_moved_in_this_functional": true, "nearest_atoms_Å": {"N": [1.94, 1.99, 2.01, 2.08]}, "guest_off_its_site_Å": 0.13, "largest_move_of_a_host_atom_Å": 0.12, "the_cell's_moment_μB": 1, "moment_on_the_guest_μB": 0.62, "highest_filled_orbital": {"eV": 3.46, "percent_on_the_guest": 76}, "lowest_empty_orbital": {"eV": 4.16, "percent_on_the_guest": 76}}, "0": {"nearest_atoms_Å": {"N": [2.04, 2.04, 2.04, 2.22]}, "guest_off_its_site_Å": 0.26, "largest_move_of_a_host_atom_Å": 0.12, "the_cell's_moment_μB": 2, "moment_on_the_guest_μB": 1.15, "highest_filled_orbital": {"eV": 3.61, "percent_on_the_guest": 76}, "lowest_empty_orbital": {"eV": 4.97, "percent_on_the_guest": 45}}, "-1": {"nearest_atoms_Å": {"N": [1.94, 2.13, 2.16, 2.16]}, "guest_off_its_site_Å": 0.3, "largest_move_of_a_host_atom_Å": 0.22, "the_cell's_moment_μB": 3, "moment_on_the_guest_μB": 1.12, "highest_filled_orbital": {"eV": 3.49, "percent_on_the_guest": 59}, "lowest_empty_orbital": {"eV": 4.69, "percent_on_the_guest": 68}}}}, "HSE06": {"moments_and_shares": "Hirshfeld's and Voronoi's, in our DFT code", "nearest_atoms_of_the_replaced_atom_Å": {"N": [2.02, 2.02, 2.03, 2.07]}, "by_charge": {"+2": {"nearest_atoms_Å": {"N": [1.92, 1.92, 1.93, 1.94]}, "guest_off_its_site_Å": 0.01, "largest_move_of_a_host_atom_Å": 0.12, "the_cell's_moment_μB": 0, "highest_filled_orbital": {"eV": -0.16, "percent_on_the_guest": 0}, "lowest_empty_orbital": {"eV": 4.96, "percent_on_the_guest": 49}}, "+1": {"nearest_atoms_Å": {"N": [1.94, 1.99, 2.01, 2.08]}, "guest_off_its_site_Å": 0.12, "largest_move_of_a_host_atom_Å": 0.1, "the_cell's_moment_μB": 1, "moment_on_the_guest_μB": 0.66, "highest_filled_orbital": {"eV": 3.52, "percent_on_the_guest": 54}, "lowest_empty_orbital": {"eV": 5.11, "percent_on_the_guest": 48}}, "0": {"nearest_atoms_Å": {"N": [2.02, 2.02, 2.03, 2.21]}, "guest_off_its_site_Å": 0.26, "largest_move_of_a_host_atom_Å": 0.12, "the_cell's_moment_μB": 2, "moment_on_the_guest_μB": 1.25, "highest_filled_orbital": {"eV": 3.86, "percent_on_the_guest": 53}, "lowest_empty_orbital": {"eV": 5.81, "percent_on_the_guest": 23}}, "-1": {"nearest_atoms_Å": {"N": [1.93, 2.14, 2.15, 2.15]}, "guest_off_its_site_Å": 0.3, "largest_move_of_a_host_atom_Å": 0.22, "the_cell's_moment_μB": 3, "moment_on_the_guest_μB": 1.44, "highest_filled_orbital": {"eV": 3.78, "percent_on_the_guest": 41}, "lowest_empty_orbital": {"eV": 5.68, "percent_on_the_guest": 40}}}}, "DD-RSH-CAM": {"moments_and_shares": "Hirshfeld's and Voronoi's, in our DFT code", "nearest_atoms_of_the_replaced_atom_Å": {"N": [2.02, 2.02, 2.03, 2.07]}, "by_charge": {"+2": {"nearest_atoms_Å": {"N": [1.91, 1.92, 1.92, 1.93]}, "guest_off_its_site_Å": 0.01, "largest_move_of_a_host_atom_Å": 0.13, "the_cell's_moment_μB": 0, "highest_filled_orbital": {"eV": -0.18, "percent_on_the_guest": 0}, "lowest_empty_orbital": {"eV": 5.93, "percent_on_the_guest": 48}}, "+1": {"nearest_atoms_Å": {"N": [1.94, 1.99, 2.01, 2.08]}, "guest_off_its_site_Å": 0.11, "largest_move_of_a_host_atom_Å": 0.09, "the_cell's_moment_μB": 1, "moment_on_the_guest_μB": 0.67, "highest_filled_orbital": {"eV": 3.54, "percent_on_the_guest": 55}, "lowest_empty_orbital": {"eV": 6.03, "percent_on_the_guest": 48}}, "0": {"nearest_atoms_Å": {"N": [2.03, 2.03, 2.03, 2.21]}, "guest_off_its_site_Å": 0.24, "largest_move_of_a_host_atom_Å": 0.1, "the_cell's_moment_μB": 2, "moment_on_the_guest_μB": 1.29, "highest_filled_orbital": {"eV": 3.92, "percent_on_the_guest": 55}, "lowest_empty_orbital": {"eV": 6.71, "percent_on_the_guest": 20}}, "-1": {"nearest_atoms_Å": {"N": [1.93, 2.14, 2.16, 2.16]}, "guest_off_its_site_Å": 0.3, "largest_move_of_a_host_atom_Å": 0.22, "the_cell's_moment_μB": 3, "moment_on_the_guest_μB": 1.48, "highest_filled_orbital": {"eV": 3.96, "percent_on_the_guest": 43}, "lowest_empty_orbital": {"eV": 6.61, "percent_on_the_guest": 19}}}}}, "structure": {"host": {"relaxed_in": "r²SCAN", "relaxed_by": "our DFT code", "cell": {"a": 10.037, "b": 6.322, "c": 7.426, "beta": 132.42}, "sites": [["Sc", "2a", 0, 0, 0], ["Al", "2a", 0.0914, 0, 0.6677], ["Al", "2a", 0.5068, 0, 0.0055], ["Al", "2a", 0.5827, 0, 0.6645], ["Al", "4b", 0.2545, 0.253, 0.5017], ["Al", "4b", 0.3413, 0.2476, 0.1728], ["N", "2a", 0.2063, 0, 1.0004], ["N", "2a", 0.2828, 0, 0.6684], ["N", "2a", 0.7005, 0, 0.0034], ["N", "2a", 0.7621, 0, 0.6476], ["N", "4b", 0.0329, 0.2643, 0.1804], ["N", "4b", 0.4455, 0.2523, 0.5034]], "starting_structure": "an ordered model of a disordered alloy, made by putting other elements into a structure from the Materials Project or the Crystallography Open Database and relaxing it with the learned potential PET-OMat"}, "defect_in_r²SCAN": {"supercell_vectors_Å": [[-5.012, 6.322, 5.48], [5.012, 6.322, -5.48], [-5.026, 6.322, -5.484]], "the_16_nearest_atoms_from_the_guest_by_charge_Å": {"+2": [["N", -0.56, 1.6, 0.94], ["N", -0.56, -1.61, 0.94], ["N", -0.6, 0.0, -1.85], ["N", 1.96, 0.0, -0.01], ["N", -3.02, 0.0, 0.01], ["Al", -2.52, 1.59, 0.94], ["Al", -2.52, -1.6, 0.94], ["Al", -2.56, 0.0, -1.85], ["Al", 2.56, 1.61, 0.96], ["Al", 2.56, -1.61, 0.96], ["Al", 0.04, 1.6, -2.75], ["Al", 0.04, -1.6, -2.75], ["Al", 0.05, 3.19, -0.01], ["Al", 0.05, -3.2, -0.01], ["Al", 2.59, 0.0, -1.88], ["Al", 0.05, 1.59, 2.78]], "+1": [["N", -0.44, -1.62, 0.98], ["N", -0.5, 0.09, -1.92], ["N", -0.43, 1.72, 0.94], ["N", 2.08, 0.06, 0.01], ["N", -2.86, 0.06, 0.01], ["Al", -2.38, -1.55, 0.95], ["Al", -2.36, 1.68, 0.94], ["Al", -2.43, 0.07, -1.87], ["Al", 0.17, -1.5, -2.74], ["Al", 0.18, -3.14, -0.01], ["Al", 0.18, -1.54, 2.79], ["Al", 0.17, 1.66, 2.74], ["Al", 2.68, -1.51, 0.94], ["Al", 0.17, 1.66, -2.76], ["Al", 2.68, 0.05, -1.83], ["Al", 0.18, 3.25, 0.0]], "0": [["N", -0.29, 1.74, 1.02], ["N", -0.37, 0.0, -2.0], ["N", -0.3, -1.75, 1.02], ["N", 2.22, 0.0, 0.01], ["N", -2.72, 0.0, 0.01], ["Al", -2.19, 1.61, 0.96], ["Al", -2.19, -1.62, 0.96], ["Al", -2.26, 0.0, -1.87], ["Al", 0.31, 1.57, -2.75], ["Al", 0.31, -1.58, -2.75], ["Al", 0.33, 3.18, 0.02], ["Al", 0.33, -3.19, 0.02], ["Al", 0.33, 1.61, 2.77], ["Al", 0.33, -1.61, 2.77], ["Al", 2.78, 1.55, 0.94], ["Al", 2.78, -1.55, 0.94]], "-1": [["N", -0.89, 0.0, -1.73], ["N", 2.09, 0.0, 0.38], ["N", -0.64, 1.6, 1.3], ["N", -0.64, -1.6, 1.3], ["Al", 0.02, -1.57, -2.38], ["Al", 0.02, 1.58, -2.38], ["Al", 2.43, 0.0, -1.5], ["Al", 0.01, -3.06, 0.29], ["Al", 0.01, 3.06, 0.29], ["Al", -2.73, 0.0, -1.56], ["N", -3.15, 0.0, 0.31], ["Al", 2.5, 1.58, 1.26], ["Al", 2.5, -1.58, 1.26], ["Al", -2.52, -1.57, 1.25], ["Al", -2.52, 1.57, 1.25], ["Al", -0.03, 1.57, 3.04]]}}}, "notes": {"on all the methods": ["Charges from +2 to −4 were calculated, in a supercell of 64 atoms whose images lie 9.8 Å apart. There, at one mean-value k-point, away from Γ, VASP relaxed 111 defect structures with PBEsol, and then, with r²SCAN, the best at each charge that the defect held. A relaxation stops, often at its first step in the second functional, once it is predicted to gain under 4 meV more in the first or 8 meV in the second (16 after its first step), and that gain is counted. One that runs out of steps may have up to 50 meV left. The size correction (after Kumagai and Oba) uses a static permittivity of 8.4 to 10.1 by axis. Of the structures in PBEsol, 56 began from random distortions, at charges of +2, +1, 0, −1, −2 and −3. Where PBEsol left other forms near the best there, the lowest few were relaxed in r²SCAN too. Last, ten in PBEsol began from the best structure of a nearby charge. That stage, with its finds carried to nearby charges, lowered the first supercell's own state by 0.11 eV at −2. Since the first supercell's size can decide between close structures, one more of them, at a charge of −1, was relaxed in r²SCAN in a larger one too. No clearly lower state came of that.", "Only the nearest neighbours are listed, so longer bonds may be left out.", "Every value leaves out spin–orbit coupling, which in r²SCAN hardly changes the host's gap. It is strong in the 5d shell of Ta, so any level or spin that involves that shell is less sure.", "The host was relaxed with its symmetry kept. On a coarser k-mesh that both codes took, VASP's gap with the supercell's PAW files differs from our DFT code's in HSE06 by −0.011 eV (−0.2%), and in DD-RSH-CAM by −0.051 eV (−0.8%). The conduction-band bottom is set by our DFT code's gap, so depths below it from VASP's cells would change by as much against VASP's own.", "DD-RSH-CAM's share of exact exchange comes from the electronic permittivity in r²SCAN, and wasn't made self-consistent. Fitted to the screening in the random-phase approximation on r²SCAN's bands, its inverse range is 1.42 Å⁻¹.", "The search can still miss a lower structure. In 91 settled defects of a random sample, twelve further random starting structures at each charge that they held lowered the least energy at some Fermi level by over 0.1 eV in 11, in r²SCAN's first supercell. The median of those falls was 0.4 eV (17% of the gap), and the largest 1.9 eV. Counting unstable charges too, 27 of 424 states fell by over 0.1 eV. This record's values include no such further random structures.", "At a charge of −2, the stage with random starts replaced the search's earlier state, for a gain of under 0.5 eV. That earlier state didn't go on to any larger supercell or hybrid, where it could be the lower. ", "To scale any error here, 0.1 eV is 1.9% of this crystal's gap in HSE06. The tests and other runs of ours that the methods' notes cite mostly used earlier builds of the programs."], "on r²SCAN": ["Aligned by the mean electrostatic potential, HSE06's valence-band top lies 0.62 eV below r²SCAN's, and its conduction-band bottom 0.05 eV above r²SCAN's, whose gap is 4.67 eV with the supercell's settings. Unless it is said below, a deep level stays put while those edges move, so its depth changes by that edge's shift.", "With r²SCAN, VASP also relaxed the states that are stable or nearly so in a larger supercell, of 128 atoms whose images lie 11.9 Å apart, and corrected them likewise. That changed their energies by −0.04 eV at +2, −0.02 eV at +1, −0.03 eV at 0, +0.06 eV at −1 and +0.22 eV at −2. The results include those changes, while the structures and the relaxation that follows a capture are the first cell's. Any other charge takes the change of the nearest one that was repeated. Counting from the valence-band top, the first cell alone gave (+2/+1) at 3.71 eV; (+1/0) at 4.34 eV; (0/−1) at 5.01 eV.", "At a charge of +2, it has 4 N at 1.95 Å, where Sc had 4 N at 2.02 to 2.07 Å. At a charge of +1, with one unpaired electron and 86% of the atoms' spin on one Ta, it has 4 N at 1.94 to 2.08 Å, where Sc had 4 N at 2.02 to 2.07 Å. At a charge of 0, with two unpaired electrons and 87% of the atoms' spin on one Ta, it has 4 N at 2.04 to 2.22 Å, where Sc had 4 N at 2.02 to 2.07 Å, and lies 0.3 Å off the site. At a charge of −1, with three unpaired electrons and 67% of the atoms' spin on one Ta, it has 4 N at 1.94 to 2.16 Å, where Sc had 4 N at 2.02 to 2.07 Å, and lies 0.3 Å off the site.", "These energies put the crystal 84 meV per atom above its competing phases of other formulas, so it is taken as level with them, which narrows the chemical potentials' range or fixes them.", "At a charge of +1 the defect can capture a hole from the valence-band top, which frees 3.73 eV. The atoms then move, by 2.0 amu^½ Å in mass-weighted distance, and give 0.76 eV to phonons, so the emission peaks at 2.97 eV. Of that relaxation, 0.22 eV is the correction for the cell's size, mostly for the ions' polarisation beyond it. The motion and its forces are only those within the cell. By the forces that set off that motion, the phonons' mean energy is 82 meV, and so the Huang–Rhys factor is 9.3. That makes the band 0.59 eV wide at half its height in the cold, and 0.61 eV at 300 K. The two states' parabolas cross 2.9 eV up, which is the classical barrier to capture without light. Any error in HSE06's gap passes into these energies. Stiff modes rule the phonons' mean energy, so the Huang–Rhys factor is a lower bound. This isn't the light of a transition within Ta's own d or f shells, which wasn't calculated. The hole is taken from its band's edge, though by this method it first traps itself in this crystal, by 0.40 eV, which would lower the zero-phonon line by as much. In our tests of an earlier version of this method in GaN, emission peaks were 0.15 to 0.9 eV too low, or 4 to 26% of its gap.", "Where Ta has a partly filled d or f shell, its levels are less sure, since r²SCAN misplaces such a shell.", "With the Fermi level at the valence-band top, the formation energy is 25.86 eV at a charge of −4. By these runs that charge is never stable, and in a larger cell the defect may not keep it.", "N₂ is taken as no richer than at 1000 K and 1 bar, and all else is at 0 K. With the Fermi level less than 2.32 eV above the valence-band top its energy is below zero, so it would form until it had pushed the Fermi level back. No growth is in equilibrium with so unstable a crystal. ", "The size correction reaches 2.0 eV in the first supercell, so the energy at a charge of −3 is less sure. HSE06 often makes so wide a gap too narrow, by a few tenths of an eV or, in the widest, by over 2 eV, so levels may lie further from one edge or both than is given, and one just inside the true gap may be missed. The edges' error also passes into the formation energies of charged states, and of those with a shallow or localised carrier.", "The chemical potentials rest on energies at 0 K in r²SCAN, by our DFT code, of the elements, the host and any competing phases, each relaxed within its symmetry and searched for lower magnetic states in small cells. Those phases were picked from lists of known and predicted crystals by earlier calculations and learned potentials' estimates, so one may have been missed. Unmeasured cells that seem to be only the host with a little of the guest weren't counted.", "The formation energy depends only on the difference between the two chemical potentials, and other pairs may give the same.", "The potentials depend on a compound of which our lists have no measured structure. If it isn't really so stable, the defect would usually cost less."], "on HSE06": ["Our DFT code then relaxed the perfect cell and eight of the defect's structures in HSE06, on the same lattice. The perfect cell's atoms moved by up to 0.01 Å, which gained 0.01 eV, and the defect's structures were given the same moves beforehand. The valence-band top and the gap of 5.35 eV are HSE06's by our DFT code for the crystal's own cell, whose atoms were relaxed likewise, but on a k-mesh and with its symmetry kept. That hardly changed the gap.", "At each structure's end our DFT code searched for a lower electronic state, with the net spin free. The atoms were held in that search, so it can miss a state that is lower only once they have moved. For the states that count it found none more than 0.03 eV lower.", "With r²SCAN, VASP also relaxed the states that are stable or nearly so in a larger supercell, of 128 atoms whose images lie 11.9 Å apart, and corrected them likewise. That changed their energies by −0.04 eV at +2, −0.02 eV at +1, −0.03 eV at 0, +0.06 eV at −1 and +0.22 eV at −2. HSE06 wasn't run in that cell, and its energies at those charges are given the same changes. Any other charge takes the change of the nearest one that was repeated.", "As the Fermi level rises through the gap, the defect's charge goes from +2 to +1, then 0, then −1. (+2/+1) lies 3.65 eV above the valence-band top and 1.69 eV below the conduction-band bottom. (+1/0) lies 4.26 eV above the valence-band top and 1.08 eV below the conduction-band bottom. (0/−1) lies 5.14 eV above the valence-band top and 0.20 eV below the conduction-band bottom.", "Counting from the valence-band top, the study from r²SCAN's energies, in the same gap, has (+2/+1) at 3.73 eV; (+1/0) at 4.34 eV; (0/−1) at 5.10 eV.", "At a charge of +2, it has 4 N at 1.93 Å, where Sc had 4 N at 2.02 to 2.06 Å. At a charge of +1, with one unpaired electron and 65% of the atoms' spin on one Ta, it has 4 N at 1.94 to 2.08 Å, where Sc had 4 N at 2.02 to 2.06 Å. At a charge of 0, with two unpaired electrons and 62% of the atoms' spin on one Ta, it has 4 N at 2.02 to 2.21 Å, where Sc had 4 N at 2.02 to 2.06 Å, and lies 0.3 Å off the site. At a charge of −1, with three unpaired electrons and 48% of the atoms' spin on one Ta, it has 4 N at 1.93 to 2.15 Å, where Sc had 4 N at 2.02 to 2.06 Å, and lies 0.3 Å off the site.", "The defect's own relaxation in HSE06 gained 0.01 eV at +2, 0.00 eV at +1, 0.01 eV at 0, 0.01 eV at −1, 0.00 eV at −2, 0.01 eV at −3 and 0.02 eV at −4.", "At a charge of +1 the defect can capture a hole from the valence-band top, which frees 3.65 eV. The atoms then move, by 1.8 amu^½ Å in mass-weighted distance, and give 0.84 eV to phonons, so the emission peaks at 2.81 eV. Of that relaxation, 0.26 eV is the correction for the cell's size, mostly for the ions' polarisation beyond it. The motion and its forces are only those within the cell. By the forces that set off that motion, the phonons' mean energy is 86 meV, and so the Huang–Rhys factor is 9.8. That makes the band 0.64 eV wide at half its height in the cold, and 0.66 eV at 300 K. The two states' parabolas cross 2.3 eV up, which is the classical barrier to capture without light. Any error in HSE06's gap passes into these energies. Stiff modes rule the phonons' mean energy, so the Huang–Rhys factor is a lower bound. This isn't the light of a transition within Ta's own d or f shells, which wasn't calculated. This hybrid's light, as it's calculated here, wasn't checked against measurement.", "Where Ta has a partly filled d or f shell, its levels are less sure, since its starting structures and spins come from semilocal functionals, and a hybrid too can misplace such a shell.", "HSE06 often makes so wide a gap too narrow, by a few tenths of an eV or, in the widest, by over 2 eV, so levels may lie further from one edge or both than is given, and one just inside the true gap may be missed."], "on DD-RSH-CAM": ["Our DFT code then relaxed the perfect cell and eight of the defect's structures in DD-RSH-CAM, on the same lattice. The perfect cell's atoms moved by up to 0.01 Å, which gained 0.01 eV, and the defect's structures were given the same moves beforehand. The valence-band top and the gap of 6.00 eV are DD-RSH-CAM's by our DFT code for the crystal's own cell, whose atoms were relaxed likewise, but on a k-mesh and with its symmetry kept. That hardly changed the gap. DD-RSH-CAM's share of exact exchange falls from 100% at short range to 22% at long range, which is the inverse of the crystal's electronic permittivity, and is half way between at 0.3 Å.", "At each structure's end our DFT code searched for a lower electronic state, with the net spin free. The atoms were held in that search, so it can miss a state that is lower only once they have moved. For the states that count it found none more than 0.03 eV lower.", "With r²SCAN, VASP also relaxed the states that are stable or nearly so in a larger supercell, of 128 atoms whose images lie 11.9 Å apart, and corrected them likewise. That changed their energies by −0.04 eV at +2, −0.02 eV at +1, −0.03 eV at 0, +0.06 eV at −1 and +0.22 eV at −2. DD-RSH-CAM wasn't run in that cell, and its energies at those charges are given the same changes. Any other charge takes the change of the nearest one that was repeated.", "As the Fermi level rises through the gap, the defect's charge goes from +2 to +1, then 0, then −1. (+2/+1) lies 4.15 eV above the valence-band top and 1.86 eV below the conduction-band bottom. (+1/0) lies 4.77 eV above the valence-band top and 1.24 eV below the conduction-band bottom. (0/−1) lies 5.72 eV above the valence-band top and 0.28 eV below the conduction-band bottom.", "Counting from the valence-band top, the study from r²SCAN's energies, in HSE06's gap of 5.3 eV, has (+2/+1) at 3.73 eV; (+1/0) at 4.34 eV; (0/−1) at 5.10 eV. That puts (+2/+1) 1.62 eV, (+1/0) 1.01 eV and (0/−1) 0.25 eV below HSE06's conduction-band bottom.", "At a charge of +2, it has 4 N at 1.92 Å, where Sc had 4 N at 2.02 to 2.06 Å. At a charge of +1, with one unpaired electron and 67% of the atoms' spin on one Ta, it has 4 N at 1.94 to 2.08 Å, where Sc had 4 N at 2.02 to 2.06 Å. At a charge of 0, with two unpaired electrons and 65% of the atoms' spin on one Ta, it has 4 N at 2.03 to 2.21 Å, where Sc had 4 N at 2.02 to 2.06 Å. At a charge of −1, with three unpaired electrons and 49% of the atoms' spin on one Ta, it has 4 N at 1.93 to 2.16 Å, where Sc had 4 N at 2.02 to 2.06 Å, and lies 0.3 Å off the site.", "At a charge of −4 it can rearrange, but the best such structure that was found misses being stable by 0.72 eV where it comes nearest: it has 3 N at 2.02 to 2.06 Å, where Sc had 4 N at 2.02 to 2.06 Å (of which 1 N is now 2.82 Å away), and lies 0.5 Å off the site, and 3 N atoms have moved 0.8 to 0.9 Å off their sites.", "The defect's own relaxation in DD-RSH-CAM gained 0.01 eV at +2, 0.01 eV at +1, 0.01 eV at 0, 0.01 eV at −1, 0.01 eV at −2, 0.02 eV at −3 and 0.03 eV at −4.", "At a charge of +1 the defect can capture a hole from the valence-band top, which frees 4.15 eV. The atoms then move, by 1.8 amu^½ Å in mass-weighted distance, and give 0.89 eV to phonons, so the emission peaks at 3.26 eV. Of that relaxation, 0.26 eV is the correction for the cell's size, mostly for the ions' polarisation beyond it. The motion and its forces are only those within the cell. By the forces that set off that motion, the phonons' mean energy is 88 meV, and so the Huang–Rhys factor is 10. That makes the band 0.66 eV wide at half its height in the cold, and 0.68 eV at 300 K. The two states' parabolas cross 3.0 eV up, which is the classical barrier to capture without light. Any error in DD-RSH-CAM's gap passes into these energies. Stiff modes rule the phonons' mean energy, so the Huang–Rhys factor is a lower bound. This isn't the light of a transition within Ta's own d or f shells, which wasn't calculated. This hybrid's light, as it's calculated here, wasn't checked against measurement.", "Where Ta has a partly filled d or f shell, its levels are less sure, since its starting structures and spins come from semilocal functionals, and a hybrid too can misplace such a shell."]}, "run_times": ["HSE06 single point, with a search for lower states, in our DFT code, 2 runs (64 atoms): 85 to 113 s each on 8 vCPUs (AMD EPYC, Intel Xeon).", "HSE06 relaxation, with a search for lower states, in our DFT code, 9 runs (64 atoms): 65 to 1,370 s each on 8 vCPUs (AMD EPYC, Intel Xeon).", "HSE06 band edges of the host in our DFT code (16 atoms): 15 s on 16 vCPUs (AMD EPYC).", "HSE06 relaxation of the host's own cell in our DFT code (16 atoms): 73 s on 8 vCPUs (Intel Xeon).", "HSE06 band edges of the host in our DFT code (16 atoms): 43 s on 8 vCPUs (AMD EPYC).", "DD-RSH-CAM single point, with a search for lower states, in our DFT code, 2 runs (64 atoms): 104 to 198 s each on 8 vCPUs (AMD EPYC, Intel Xeon).", "DD-RSH-CAM relaxation, with a search for lower states, in our DFT code, 9 runs (64 atoms): 95 to 1,461 s each on 8 vCPUs (AMD EPYC, Intel Xeon).", "DD-RSH-CAM band edges of the host in our DFT code (16 atoms): 23 s on 16 vCPUs (AMD EPYC).", "DD-RSH-CAM relaxation of the host's own cell in our DFT code (16 atoms): 127 s on 8 vCPUs (Intel Xeon).", "DD-RSH-CAM band edges of the host in our DFT code (16 atoms): 192 s on 8 vCPUs (Intel Xeon).", "HSE06 single point of a reference in our DFT code, 2 runs (1 to 2 atoms): 32 to 34 s each on 8 vCPUs (AMD EPYC).", "r²SCAN single point, with a search for lower states, in our DFT code, 5 runs (64 atoms): 20 to 186 s each on 8 vCPUs (AMD EPYC, Intel Xeon).", "r²SCAN single point of a reference in our DFT code, 2 runs (1 to 2 atoms): 5 to 8 s each on 8 vCPUs (AMD EPYC).", "G₀W₀ of the host in our DFT code (16 atoms): 19 s on 16 vCPUs (AMD EPYC).", "G₀W₀ of a doped supercell in our DFT code (64 atoms): 33 s on 16 vCPUs (Intel Xeon)."]}